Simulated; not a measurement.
{"formula": "AgCO3", "space_group": "C2/c", "property": "lattice thermal conductivity", "of": {"temperature_K": 300}, "method": {"name": "the phonons' Boltzmann equation with three-phonon, four-phonon and isotope scattering but none by spins, and wave-like tunnelling between branches, on forces from r²SCAN", "program": "The DFT code, and phono3py 4.13, with our own scripts for the force constants, the four-phonon rates and the isotopes' scattering", "known_error": "In our test of r²SCAN near 300 K on 44 crystals that are bonded in three dimensions, it lay typically 13% above single crystals' measured values and 50% above polycrystals', and one in ten was off by a factor of 2. None of those was a metal or a magnet, or held hydrogen. Our first tests had four-phonon rates from the quartic constants alone. With this record's method, on r²SCAN's or r²SCAN+rVV10's forces from the DFT code, 68 crystals' conductivities near 300 K lay a median of 12% above their measured values, and missed them by a factor of 1.3 on average. Most of those have no molecular ion."}, "notes": ["The crystal is taken as perfectly ordered, and any mixing of its elements on one kind of site, as in a solid solution, would usually lower the conductivity, and greatly if their masses differ widely.", "The conductivity is a mean over directions, for the perfect lattice as it is at 0 K, whether or not that survives to this temperature.", "The force constants were fitted to the forces in 68 randomly displaced supercells, with Born charges found by perturbation theory with PBEsol+U, on the crystal as relaxed in that, with a U of 5 eV on Ag.", "The forces are those of the antiferromagnetic state that was calculated, at 0 K. Heat that the spins carry is left out, and so is their scattering of phonons. That scattering would lower the lattice's part, above all where the spins are disordered. In our test at 300 K, MnF₂, MnO and MnTe, and NiO and Fe₂O₃ with a U, came out at 0.7 to 1.4 times their measured conductivities, but Cr₂O₃ at 3.4 times.", "The strongest bonds set the cubic forces' share, which says little of a loosely held atom.", "The carriers' medians are weighted by the heat that each mode carries, and that of the free path needn't be the product of the other two. These medians follow whichever modes still carry the heat, so more scattering can raise them.", "The carriers' speed along a direction is only its part that way, and the figures that name no direction are of the mean.", "Branches are counted from the lowest at each wavevector.", "The phonons' mesh has 990 wavevectors, and a listed mode's share of the heat is that of all its equivalent wavevectors together. The modes nearest Γ also stand for the longer waves that the mesh misses, so their shares, and those of the lowest frequencies, depend on the mesh.", "Tunnelling between branches is in the conductivity, and is left out of the shares of the heat and of the medians.", "An element's sites are numbered in the order in which the structure lists them.", "The heat capacity and the diffusivity too are the vibrations' alone.", "Wavevectors q are in the reciprocal axes of the conventional cell.", "The remaining notes are on the crystal's structure and ground state.", "r²SCAN can choose the wrong magnetic order, or give one to a crystal that really has none."], "caution": "The crystal's structure or ground state is in some doubt; see the notes after the results.", "values": {"conductivity_W_per_m_K": 4.0, "conductivity_by_axis_W_per_m_K": {"a": 3.4, "b": 5.1, "c": 1.6}, "principal_conductivities_W_per_m_K": [1.4, 5.1, 5.4], "isotopically_pure_conductivity_W_per_m_K": 4.0, "conductivity_in_100_nm_grains_W_per_m_K": 3.2, "conductivity_by_axis_within_one_100_nm_grain_W_per_m_K": {"a": 2.6, "b": 4.2, "c": 1.3}, "frequency_below_which_heat_is_carried_in_100_nm_grains_cm-1": {"50%": 69, "90%": 180}, "percent_of_heat_by_the_lowest_three_branches_in_100_nm_grains": 66, "lattice_thermal_diffusivity_mm2_per_s": 1.7, "isochoric_heat_capacity_MJ_per_m3_K": 2.32, "heat_carriers": {"median_free_path_nm": 15, "median_speed_km_per_s": 2.5, "median_lifetime_ps": 4.9, "percent_of_heat_capacity_that_carries_half_the_heat": 2.0}, "heat_carriers_along_the_best_direction": {"median_speed_km_per_s": 2.4, "median_lifetime_ps": 5.1, "percent_of_heat_capacity_that_carries_half_the_heat": 1.0}, "heat_carriers_along_the_worst_direction": {"median_speed_km_per_s": 1.3, "median_lifetime_ps": 7.0, "percent_of_heat_capacity_that_carries_half_the_heat": 0.84}, "frequency_below_which_heat_is_carried_cm-1": {"50%": 60, "90%": 149}, "percent_of_heat_by_frequency_cm-1": {"0 to 50": 41, "50 to 100": 37, "100 to 150": 12, "150 to 200": 3, "200 to 250": 2, "250 to 300": 2, "over 300": 4}, "percent_of_heat_by_branch": {"1": 19, "2": 30, "3": 23, "4": 6, "5": 4, "6": 4, "7 to 30": 15}, "modes_that_carry_the_most_heat": [{"branch": 3, "at": "q = (0, 0, 1/9)", "equivalent_wavevectors": 2, "frequency_cm-1": 29, "speed_km_per_s": 4.8, "lifetime_ps": 32, "percent_of_heat": 2.5}, {"branch": 2, "at": "q = (1/5, 0, −1/9)", "equivalent_wavevectors": 2, "frequency_cm-1": 17, "speed_km_per_s": 3.0, "lifetime_ps": 61, "percent_of_heat": 2.2}, {"branch": 2, "at": "q = (0, 1/11, 1/9)", "equivalent_wavevectors": 4, "frequency_cm-1": 23, "speed_km_per_s": 2.8, "lifetime_ps": 44, "percent_of_heat": 2.0}, {"branch": 3, "at": "q = (0, 1/11, 0)", "equivalent_wavevectors": 2, "frequency_cm-1": 40, "speed_km_per_s": 6.1, "lifetime_ps": 15, "percent_of_heat": 1.9}, {"branch": 3, "at": "q = (1/5, 1/11, −1/9)", "equivalent_wavevectors": 4, "frequency_cm-1": 50, "speed_km_per_s": 5.7, "lifetime_ps": 9.1, "percent_of_heat": 1.9}, {"branch": 2, "at": "q = (1/5, 1/11, 0)", "equivalent_wavevectors": 4, "frequency_cm-1": 30, "speed_km_per_s": 2.8, "lifetime_ps": 36, "percent_of_heat": 1.8}, {"branch": 3, "at": "q = (0, 1/11, 1/9)", "equivalent_wavevectors": 4, "frequency_cm-1": 50, "speed_km_per_s": 5.8, "lifetime_ps": 7.5, "percent_of_heat": 1.5}, {"branch": 3, "at": "q = (1/5, 0, −1/9)", "equivalent_wavevectors": 2, "frequency_cm-1": 30, "speed_km_per_s": 4.1, "lifetime_ps": 17, "percent_of_heat": 1.1}], "heat_capacity_weighted_anharmonic_linewidth_percent_of_frequency": 2.9, "cubic_forces_at_classical_thermal_displacements_percent_of_harmonic": 15, "four_phonon_percent_of_heat_carrying_phonons_scattering": 14, "tunnelling_percent_of_conductivity": 7}, "structure": {"cell": {"a": 8.987, "b": 4.772, "c": 6.588, "beta": 124.26}, "sites": [["Ag", "4c", 0.25, 0.25, 0], ["C", "4e", 0, 0.2414, 0.25], ["O", "4e", 0, 0.5147, 0.25], ["O", "8f", 0.133, 0.1161, 0.2703]], "relaxed_in": "r²SCAN", "starting_structure": "a calculated one from the Materials Project"}, "ground_state": {"method": "r²SCAN", "program": "dft", "energy_above_hull_meV_per_atom": 7, "magnetic_order": "antiferromagnetic", "kind_of_order_is_decided_in_this_method": false}, "notes_on_the_results": {"notes": ["The isotopes' scattering is by Tamura's formula, with each atom's density of modes from our own sum over 33,333 wavevectors, in place of phono3py's widths.", "The four-phonon rates are our own sum of the golden rule. Beside the quartic constants, their amplitude has the cubic ones in second order, which cancel much of the quartic term where stiff bonds swing.", "Resonances, which the three-phonon rates already count, are subtracted from the four-phonon ones, and a rate that then falls below zero is set to zero.", "The direction of the lowest principal value lies 11° from c.", "The conductivity would be 16% higher without four-phonon scattering, and 1% lower in the relaxation-time approximation.", "Our own correction for the longest sound waves, which phono3py's mesh samples poorly, gives 10% of the conductivity.", "The grains' walls are taken to scatter every phonon. The conductivity in grains includes 0.29 W/(m K) of tunnelling, which was calculated again with the walls' scattering added to the modes' widths. The values by axis within one grain include tunnelling.", "Tunnelling isn't calculated again for the mean values without four-phonon scattering and with one isotope of each element, but is held at 0.28 W/(m K).", "By the fitted force constants, the lowest optical mode at Γ is 96 cm⁻¹, moving the atoms mostly along c, with 91% of its kinetic energy on Ag; and the lowest mode of the waves that double the cell, at the zone-boundary point q = (1, 0, 0), is 51 cm⁻¹, moving the atoms mostly along b, with 67% of its kinetic energy on Ag and 26% on O (18% on O2). A mode can be low because its atoms are heavy, so these shares needn't show which atom is held most loosely.", "A separate calculation of its harmonic spectrum, by frozen waves, found no imaginary mode at its own wavevectors.", "The remaining notes are on the crystal's structure and ground state.", "The crystal's relaxation began in space group R-3c with 10 atoms in the primitive cell, and didn't keep that symmetry.", "The magnetic order is undecided, since the states that were compared may fill their orbitals differently.", "Without a U, the gap in r²SCAN of a compound with moments on an open d shell can be several times too narrow."]}, "run_times": {"this_property": ["Drawing of randomly displaced supercells: 2 s on 4 vCPUs (AMD EPYC).", "r²SCAN single point, 74 runs (spin-polarised): from 13 s (60 atoms, 8 k-points) to 77 s (100 atoms, 18 k-points) on 16 vCPUs (AMD EPYC), summing to 36 min.", "PBEsol+U single point, 4 runs (20 atoms, spin-polarised): from 6 s (24 k-points, light settings) to 14 s (40 k-points) on 4 vCPUs (AMD EPYC), summing to 36 s.", "PBEsol+U single point (20 atoms, 192 k-points, spin-polarised): 12 s on 16 vCPUs (AMD EPYC).", "PBEsol+U search for the lowest filling of the orbitals, 2 runs (20 atoms, 12 k-points, spin-polarised, light settings): 12 to 17 s each on 4 vCPUs (AMD EPYC).", "PBEsol+U relaxation, 2 runs (20 atoms, spin-polarised): 15 s (150 k-points, 2 steps) and 22 s (80 k-points, 10 steps) on 16 vCPUs (AMD EPYC).", "PBEsol+U single point with band energies, 2 runs (20 atoms, 150 k-points, spin-polarised): 19 s (bands at 58 k-points) and 22 s (bands at 166 k-points) on 16 vCPUs (AMD EPYC).", "PBEsol+U DFPT permittivity and Born charges with their ground state (20 atoms, 150 k-points, further k-points of its own for the field's response, spin-polarised): 80 s on 16 vCPUs (AMD EPYC).", "phono3py and our own script, phonon Boltzmann transport with three-phonon scattering and randomly sampled four-phonon processes, after a fit of force constants to given forces (10 atoms, 990 three-phonon q-points): 21 min on 16 vCPUs (AMD EPYC).", "Together these used 16 vCPU-hours."]}}